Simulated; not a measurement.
{"formula": "Bi14O16(SeO4)5", "space_group": "C2", "property": "point defect", "of": {"defect": "Mg on Bi's site", "site": ["Bi", "4c", 0.2441, 0, 0.8178]}, "method": {"name": "r²SCAN supercell at one k-point, searched from several starting structures in PBEsol, corrected for its size, and set against HSE06's band edges", "program": "VASP 6.6.1, with our DFT code for the band edges and the permittivity, and pydefect 0.10.1 for the correction", "known_error": "Twenty-four acceptors' levels were 0.26 eV from measured ones on average, and mostly too deep; formation energies were 0.5 eV off for Schottky and Frenkel pairs, nearly all in halides, and a like calculation of neutral oxygen vacancies was 0.8 eV off."}, "notes": ["The band edges are HSE06's, by our DFT code, 3.9 eV apart. Aligned by the mean electrostatic potential, HSE06's valence-band top lies 0.54 eV below r²SCAN's, and its conduction-band bottom 0.29 eV above r²SCAN's, whose gap is 3.03 eV with the supercell's settings. These values leave out spin–orbit coupling, which narrows the ground state's gap by 0.38 eV. Unless it is said below, a deep level stays put while those edges move, so its depth changes by that edge's shift.", "This Mg has no valence electron left to give once the defect's charge is −1, so at +1 the further holes are on the host's atoms. Only the nearest neighbours are listed, so longer bonds may be left out.", "The remaining notes are on the crystal's structure and ground state.", "With spin–orbit coupling a gap in r²SCAN is usually too narrow, so it needn't be nearer the real one than the gap without."], "caution": "Some of these results are doubtful; see the notes after them.", "structure": {"cell": {"a": 35.095, "b": 5.72, "c": 8.316, "beta": 101.44}, "sites": [["Bi", "4c", 0.0262, 0.0028, 0.3217], ["Bi", "4c", 0.0513, 0.499, 0.6129], ["Bi", "4c", 0.1021, 0.4945, 0.2621], ["Bi", "4c", 0.1314, 0.9895, 0.5538], ["Bi", "4c", 0.1788, 0.0031, 0.2172], ["Bi", "4c", 0.2107, 0.5707, 0.5323], ["Bi", "4c", 0.2441, 0, 0.8178], ["Se", "2a", 0, 0.4949, 0], ["Se", "4c", 0.0796, 0.0038, 0.938], ["Se", "4c", 0.1682, 0.5238, 0.893], ["O", "2b", 0, 0.2317, 0.5], ["O", "2b", 0, 0.7249, 0.5], ["O", "4c", 0.0132, 0.3366, 0.8538], ["O", "4c", 0.0356, 0.6575, 0.1016], ["O", "4c", 0.0443, 0.8658, 0.8116], ["O", "4c", 0.0669, 0.1319, 0.0991], ["O", "4c", 0.0732, 0.2731, 0.4307], ["O", "4c", 0.0778, 0.7592, 0.4444], ["O", "4c", 0.0967, 0.1939, 0.823], ["O", "4c", 0.1139, 0.8183, 0.0203], ["O", "4c", 0.1344, 0.5819, 0.7304], ["O", "4c", 0.1479, 0.2227, 0.3695], ["O", "4c", 0.1519, 0.7395, 0.3828], ["O", "4c", 0.1575, 0.4089, 0.0602], ["O", "4c", 0.1938, 0.7643, 0.9525], ["O", "4c", 0.1997, 0.9244, 0.6181], ["O", "4c", 0.1992, 0.3426, 0.8296], ["O", "4c", 0.2295, 0.7376, 0.3308], ["O", "4c", 0.232, 0.2197, 0.3066]], "relaxed_in": "r²SCAN", "starting_structure": "a guess, made by putting other elements into another crystal's structure, and relaxing or resizing it with learned potentials"}, "values": {"stable_charges": null, "transition_levels": null, "formation_energy_with_fermi_level_at_valence_band_top_eV": null, "formation_energy_with_fermi_level_in_mid_gap_eV": null}, "ground_state": {"method": "r²SCAN", "program": "our DFT code", "energy_above_hull_meV_per_atom": 0, "magnetic_order": "none"}, "notes_on_the_results": {"notes": ["Charges from +3 to −1 were calculated, in a supercell of 110 atoms whose images lie 10.1 Å apart. There, at one mean-value k-point, away from Γ, VASP relaxed 17 defect structures with PBEsol, and then, with r²SCAN, the best at each charge that the defect held. A relaxation stops, often at its first step in the second functional, once it is predicted to gain under 4 meV more in the first or 8 meV in the second, and that gain is counted. One that runs out of steps may have up to 50 meV left. The size correction (after Kumagai and Oba) uses a static permittivity of 22 to 47 by axis. Of three sites it is on the one that is lowest at a charge of −1, by 0.41 and 0.52 eV in PBEsol. Its other charges were started only there, and on another site its levels may differ. Of the seven sites that Bi has, only three were calculated.", "The defect's levels aren't settled, since at a charge of +3 a run didn't finish or didn't settle.", "The study goes on without counting those runs of the defect, so none of the numbers below is settled. As the Fermi level rises through the gap, the defect's charge goes from +2 to +1, then −1. (+2/+1) lies 1.14 eV above the valence-band top and 2.72 eV below the conduction-band bottom. (+1/−1) lies 1.20 eV above the valence-band top and 2.65 eV below the conduction-band bottom. It takes more than one electron at once (negative U), and there the charge 0 lies 0.49 eV higher with its hole self-trapped (and its self-interaction taken out). A missing state could only deepen the acceptor level.", "At a charge of −1, it has 6 O at 1.98 to 2.36 Å, where Bi had 4 O at 2.09 to 2.53 Å, and one O atom has moved 1.2 Å towards the defect's site. At a charge of +1, it has 6 O at 2.03 to 2.15 Å, where Bi had 4 O at 2.09 to 2.53 Å, and lies 0.3 Å off the site, and 2 O atoms have moved 1.2 to 1.3 Å off their sites, and two O have formed a bond of 1.51 Å. At a charge of +2, with one unpaired electron and 91% of the atoms' spin on two O, it has 6 O at 1.99 to 2.19 Å, where Bi had 4 O at 2.09 to 2.53 Å, and lies 0.4 Å off the site, and 2 O atoms have moved 1.2 to 1.3 Å off their sites, and two O have formed a bond of 1.36 Å.", "Formation energy, not settled: 0.54 eV with the Fermi level in mid-gap (−1.07 eV at the valence-band top and −1.39 eV at the conduction-band bottom), with chemical potentials, counted from the elements at 0 K, of −6.18 eV for Mg and −3.06 eV for Bi, in equilibrium with solid Bi₁₀O₁₂(SeO₄)₃ (structure by analogy), solid Bi₂O₂(SeO₃) from the Materials Project and solid MgSeO₄ from the Materials Project. By these energies the crystal can't form from O₂ at 1000 K and 1 bar (−1.10 eV for O), so the growth that needs the least of that gas is taken, whether or not it is the best. Where the energy is below zero, the defect would form until it had moved the Fermi level.", "At a charge of 0 the defect can capture an electron from the conduction-band bottom, which frees 3.14 eV. Its luminescence isn't settled, since its levels aren't, so these numbers are only for information. The atoms then move, by 4.0 amu^½ Å in mass-weighted distance, and give 0.71 eV to phonons, so the emission peaks at 2.43 eV. Of that relaxation, 0.19 eV is the correction for the cell's size, mostly for the ions' polarisation beyond it. The motion and its forces are only those within the cell. By the forces that set off that motion, the phonons' mean energy is 53 meV, and so the Huang–Rhys factor is 13. That makes the band 0.46 eV wide at half its height in the cold, and 0.52 eV at 300 K. The two states' parabolas cross 2.1 eV up, which is the classical barrier to capture without light. Any error in HSE06's gap passes into these energies. This capture is at the level (0/−1), 0.72 eV above the valence-band top and 3.14 eV below the conduction-band bottom. That isn't among the levels above, since the state at a charge of 0 misses being stable by 0.49 eV where it comes nearest. In that state the hole traps itself. 27% of its orbital is on one O, with 22% on one Bi and 30% in all on three more O, up to 4.6 Å away. The first O's bond to Mg, of 1.98 Å, lengthens by 0.03 Å, and its 2 bonds to Bi, of 2.15 to 2.21 Å, lengthen by between 0.02 and 0.08 Å.", "At a charge of +3 at least one starting structure didn't settle, or rearranged the whole cell, and is left out.", "These further numbers aren't settled. A state at a charge of +3 isn't counted, since this method can't put a further, loosely held hole on the same footing as the trapped first one. If it is counted, then by r²SCAN's own states, at +3, +2, +1, 0 and −1, without the trapped one, (+3/+2) lies 0.43 eV above the valence-band top.", "The remaining notes are on the crystal's structure and ground state.", "The ground state's band edges weren't searched for again with spin–orbit coupling, so its gap with that may be too wide.", "Without spin–orbit coupling, a wide gap in r²SCAN of an oxide of Bi is typically within about 10% of the measured edge of absorption."]}, "run_times": {"this_property": ["Our DFT code, r²SCAN single point (55 atoms, 60 k-points): 39 s on 16 vCPUs (AMD EPYC).", "Our DFT code, HSE06 single point with band energies (55 atoms, 15 k-points, bands at 3 k-points): 7.6 min on 32 vCPUs (AMD EPYC).", "Our DFT code, r²SCAN single point with band energies (55 atoms, 25 k-points, bands at 4 k-points): 28 s on 16 vCPUs (AMD EPYC).", "Our DFT code, r²SCAN DFPT Γ-point phonons, permittivity and Born charges with their ground state (55 atoms, 15 k-points, further k-points of its own for the field's response): 10 min on 16 vCPUs (AMD EPYC).", "Our DFT code, r²SCAN DFPT Γ-point phonons with their ground state (55 atoms, 60 k-points): 51 min on 16 vCPUs (AMD EPYC).", "pydefect, finite-size charge corrections, 26 runs: 2 to 7 s each on 4 vCPUs, summing to 91 s.", "Its runs, timed or not, include those on the perfect crystal, and any on an element, but not those behind its hull of competing phases."]}}